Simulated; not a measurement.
{"formula": "CsTl2Sn2Cl7", "space_group": "Imm2", "property": "effective masses", "method": {"name": "r²SCAN+rVV10 without spin–orbit coupling or phonons, as the bare bands' conductivity masses, averaged over each edge's carriers at 300 K", "program": "The DFT code and BoltzTraP2 26.3.1", "known_error": "Without spin–orbit coupling, masses in compounds of Tl, Pb, Bi, Po or At can be far off, and in our tests on two lead chalcogenides were about four times the measured ones or more."}, "notes": ["A carrier's mass is the harmonic mean over directions.", "The distance to the next band is the least at one k-point, among the states within 0.1 eV of the edge.", "Spin–orbit coupling on its heavy atoms can change the masses markedly.", "Values are capped at 50 mₑ. A heavier mass is only rough, and the interpolation's noise can make it far too light.", "Coordinates of k are in the reciprocal axes of the conventional cell.", "The remaining notes are on the crystal's structure and ground state.", "Without spin–orbit coupling, the gap in r²SCAN+rVV10 of a halide of Tl or Pb is typically about 10% too narrow.", "With spin–orbit coupling a gap in r²SCAN+rVV10 is usually too narrow, so it needn't be nearer the real one than the gap without."], "values": {"electron_mass_mₑ": 1.5, "electron_masses_by_direction_mₑ": {"along c": 1.0, "along b": 1.4, "along a": 3.0}, "electron_density_of_states_mass_mₑ": 3.0, "effective_density_of_conduction_states_at_300_K_per_cm3": 1.3e+20, "conduction_bottom_at": "zone-boundary point k = (0.5, 0.5, 0.5)", "distance_to_the_next_conduction_band_eV": 0.0, "hole_mass_mₑ": 0.61, "hole_masses_by_direction_mₑ": {"along a": 0.21, "along c": 4.3, "along b": "over 50"}, "hole_density_of_states_mass_mₑ": 2.2, "effective_density_of_valence_states_at_300_K_per_cm3": 8e+19, "valence_top_at": "zone-boundary point k = (0.5, 0.5, 0.5)", "distance_to_the_next_valence_band_eV": 0.39}, "structure": {"cell": {"a": 5.564, "b": 23.523, "c": 6.188}, "sites": [["Cs", "2a", 0, 0, 0], ["Tl", "4d", 0, 0.2848, 0.4106], ["Sn", "4d", 0, 0.388, 0.009], ["Cl", "2b", 0, 0.5, 0.1032], ["Cl", "4d", 0, 0.1104, 0.5028], ["Cl", "4d", 0, 0.2677, 0.8877], ["Cl", "4d", 0, 0.4108, 0.6123]], "relaxed_in": "r²SCAN+rVV10", "starting_structure": "a calculated one from the Alexandria database"}, "ground_state": {"method": "r²SCAN+rVV10", "program": "dft", "energy_above_hull_meV_per_atom": 62, "magnetic_order": "none"}, "notes_on_the_results": {"notes": ["Holes, whose edge lies at the zone-boundary point k = (0.5, 0.5, 0.5): 0.21 mₑ along a, 4.31 along c and 14000 along b, with a harmonic mean of 0.61. Their density-of-states mass, with all bands and valleys, is 2.17 mₑ. At the edge's own wavevector, the next band lies 0.39 eV lower. Among the states within 0.1 eV of the edge, that vertical distance is no smaller."]}, "run_times": {"this_property": ["r²SCAN+rVV10 single point with band energies, 6 runs (12 atoms, 25 k-points): from 10 s (bands at 33 k-points) to 35 s (bands at 320 k-points) on 16 vCPUs (Intel Xeon), summing to 2.5 min.", "r²SCAN+rVV10 single point with band energies (12 atoms, 25 k-points, bands at 2 k-points): 13 s on 4 vCPUs (Intel Xeon).", "BoltzTraP2, band interpolation and Boltzmann transport (12 atoms, 6 bands, 650 irreducible k-points): 13 s on 4 vCPUs (Intel Xeon).", "Together these used 42 vCPU-minutes."]}}